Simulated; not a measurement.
{"formula": "Sr2SnSbS5", "space_group": "Cmc2_1", "property": "lattice thermal conductivity", "of": {"temperature_K": 300}, "method": {"name": "harmonic phonons by finite displacements in r²SCAN+rVV10", "program": "Our DFT code for the forces and phonopy 4.13 for the interpolation, with our own scripts for the force constants and sums", "known_error": "In our tests of r²SCAN, 11 of 136 crystals with a measured structure had an imaginary mode, and in 7 crystals whose lowest mode was at 20i to 73i cm⁻¹, VASP's lay within 9 cm⁻¹ of it."}, "notes": ["The electrons are smeared by 0.15 eV, which weakens any anomaly that comes from the Fermi surface.", "In a metal an imaginary mode can depend on the functional: in our test on a compound without moments, one of about 70i cm⁻¹ in r²SCAN was a real 75 in PBEsol.", "The k-points can move a metal's low modes far: in our tests a denser mesh raised one by half in one metal, and made a large imaginary one real in another.", "Wavevectors q are in the reciprocal axes of the conventional cell.", "The values leave out spin–orbit coupling."], "caution": "Some of these results are doubtful; see the notes after them.", "values": {"conductivity_W_per_m_K": null}, "structure": {"cell": {"a": 4.349, "b": 17.538, "c": 11.864}, "sites": [["Sr", "4a", 0, 0.1127, 0], ["Sr", "4a", 0, 0.1275, 0.3783], ["Sn", "4a", 0, 0.4432, 0.2324], ["Sb", "4a", 0, 0.2199, 0.6599], ["S", "4a", 0, 0.0387, 0.6375], ["S", "4a", 0, 0.2832, 0.0212], ["S", "4a", 0, 0.3149, 0.327], ["S", "4a", 0, 0.3588, 0.6852], ["S", "4a", 0, 0.4946, 0.9155]], "relaxed_in": "r²SCAN+rVV10", "starting_structure": "a calculated one from the Alexandria database"}, "ground_state": {"method": "r²SCAN+rVV10", "program": "our DFT code", "energy_above_hull_meV_per_atom": 92, "magnetic_order": "none"}, "notes_on_the_results": {"notes": ["No conductivity was calculated, since the Boltzmann equation needs every phonon to be real.", "The imaginary modes weren't calculated again with more k-points, although too few can make one where the bands are steep.", "There are imaginary modes at 6 of the 6 wavevectors that were calculated. The lowest calculated mode is 125i cm⁻¹ at q = (1/2, 1/2, 0). It has 91% of its kinetic energy on S, and moves the atoms mostly along a. S moves furthest. So the crystal, as calculated, would distort at 0 K, unless zero-point motion prevents it. Heat can make such a structure stable, which harmonic phonons can't show."]}, "run_times": {"this_property": ["Our DFT code, r²SCAN+rVV10 single point, 145 runs: from 22 s (18 atoms, 128 k-points) to 2.5 min (36 atoms, 64 k-points) on 16 vCPUs, summing to 3.5 h.", "phonopy, phonon spectrum and thermal properties from given force constants (18 atoms): 2 s on 4 vCPUs (Intel Xeon).", "phonopy, phonon density of states from given force constants (18 atoms): 1 s on 4 vCPUs (Intel Xeon).", "Together these used 56 vCPU-hours."]}}